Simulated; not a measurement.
{"formula": "CaV2O6", "space_group": "C2/m", "property": "relaxed structure and ground state", "method": {"name": "r²SCANh", "program": "dft", "in_general": "The crystal is relaxed with density functional theory in a plane-wave PAW code, using r²SCANh, a hybrid of r²SCAN with a tenth of exact exchange, with spin. DFT starts from a learned potential's guess (PET-MAD or PET-OMat) where that lies near the starting structure, and from the starting structure too where the guess goes far. A few collinear magnetic orders are tried wherever a moment survives, and the relaxation keeps the starting symmetry unless such an order lowers it. All this is at 0 K, for perfectly ordered crystals, without zero-point energy, spin–orbit coupling, a Hubbard U or long-range dispersion forces. Here r²SCAN relaxes each crystal first and searches its magnetic orders. r²SCANh then relaxes it again on a coarser k-mesh, and its energy is corrected to the usual mesh by the change that r²SCAN shows between the two. That leaves an error of about 2 meV per atom in an insulator, and up to 20 in a metal. Where both functionals give a crystal no moments and a gap of over 0.15 eV, and r²SCAN shows that the coarser mesh displaces its structure, that is corrected in the same way."}, "values": {"volume_Å3_per_atom": 14.12, "density_g_per_cm3": 3.11, "band_gap_eV": 4.19, "least_direct_gap_eV": 4.23, "magnetic_order": "none"}, "structure": {"cell": {"a": 10.121, "b": 3.631, "c": 7.109, "beta": 103.41}, "sites": [["Ca", "2a", 0, 0, 0], ["V", "4i", 0.2372, 0, 0.6712], ["O", "4i", 0.0925, 0, 0.7294], ["O", "4i", 0.2454, 0, 0.3964], ["O", "4i", 0.3609, 0, 0.8724]], "relaxed_in": "r²SCANh", "starting_structure": "a calculated one from the Materials Project", "before_relaxation": {"space_group": "C2/m", "cell": {"a": 10.053, "b": 3.643, "c": 7.138, "beta": 104.05}, "sites": [["Ca", "2a", 0, 0, 0], ["V", "4i", 0.2327, 0, 0.6695], ["O", "4i", 0.0832, 0, 0.723], ["O", "4i", 0.2498, 0, 0.3978], ["O", "4i", 0.3567, 0, 0.8769]]}}, "notes_on_the_results": {"notes": ["Relaxed CaV₂O₆: space group C2/m, 9 atoms in the primitive cell, 14.12 Å³ per atom, 3.11 g/cm³", "Neighbours: Ca has 6 O (2 at 2.33 and 4 at 2.35 Å) [CaO₆ octahedron, angles 79 to 101°]. V has 5 O (2 at 1.61 to 1.67 and 3 at 1.90 to 1.97 Å, the nearest two 109° apart). O1 has 1 V at 1.61 Å and 1 Ca at 2.33 Å. O2 has 3 V (2 at 1.90 and 1 at 1.97 Å). O3 has 1 V at 1.67 Å and 2 Ca at 2.35 Å. The shortest V–V distance is 3.09 Å, Ca–V 3.60 Å and Ca–Ca 3.63 Å.", "DFT ends in this structure both from the starting structure and from a learned potential's guess.", "Formation energy: −2.828 eV per atom, from fcc Ca (space group Fm-3m), bcc V (space group Im-3m) and O₂ molecules.", "Magnetism: no moments.", "r²SCAN had relaxed the crystal to 14.17 Å³ per atom.", "Band gap (r²SCANh): 4.19 eV, indirect, from the zone-boundary point k = (1, 0, 0) to the zone-boundary point k = (0.5, 0.5, 0). The least direct gap is 4.23 eV, at the zone-boundary point k = (1, 0, 0). On this structure r²SCAN's gap is 3.27 eV, and its least direct gap is 3.30 eV. Here k is in the reciprocal axes of the conventional cell."]}, "run_times": {"this_calculation": ["r²SCAN single point, 5 runs (9 atoms): from 4 s (30 k-points) to 13 s (300 k-points) on 4 vCPUs, summing to 42 s.", "r²SCAN relaxation, 3 runs (9 atoms): from 4 s (100 k-points, 2 steps) to 15 s (80 k-points, 9 steps) on 4 vCPUs, summing to 32 s.", "r²SCANh relaxation (9 atoms, 30 k-points, 6 steps): 28 s on 16 vCPUs (Intel Xeon).", "r²SCAN single point with band energies, 2 runs (9 atoms, 100 k-points): 11 s (bands at 23 k-points) and 19 s (bands at 154 k-points) on 4 vCPUs (Intel Xeon).", "r²SCANh single point with band energies (9 atoms, 50 k-points, bands at 5 k-points): 13 s on 16 vCPUs (Intel Xeon).", "Together these used 18 vCPU-minutes."]}}